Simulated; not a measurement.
{"formula": "Mg3TiPd4", "space_group": "P4/mmm", "property": "electric field gradients and quadrupole couplings", "method": {"name": "r²SCAN", "program": "our DFT code", "known_error": "In our tests on 74 crystals, 83 quadrupole couplings of various elements lay typically 10% from the measured ones, and within 25% four times in five, though small ones can be far off."}, "notes": ["The gradients are for atoms at rest. Vzz is the tensor's principal value of largest size. A coupling is the size of eQVzz/h, for the isotope's tabulated quadrupole moment Q (Stone, IAEA, INDC(NDS)-0833, 2021). A site's number counts its element's sites in the structure's order."], "caution": "Some of these results are doubtful; see the notes after them.", "structure": {"cell": {"a": 3.127, "c": 12.975}, "sites": [["Mg", "1a", 0, 0, 0], ["Mg", "2g", 0, 0, 0.2496], ["Ti", "1b", 0, 0, 0.5], ["Pd", "2h", 0.5, 0.5, 0.1254], ["Pd", "2h", 0.5, 0.5, 0.3839]], "relaxed_in": "r²SCAN", "starting_structure": "a calculated one from the Alexandria database"}, "values": {"sites": {"Mg1": {"Vzz_1e21_V_per_m2": -0.36, "asymmetry": 0.0, "isotope": "25Mg", "quadrupole_coupling_size_MHz": 1.73, "highest_NQR_line_MHz": 0.52}, "Mg2": {"Vzz_1e21_V_per_m2": -0.35, "asymmetry": 0.0, "isotope": "25Mg", "quadrupole_coupling_size_MHz": 1.67, "highest_NQR_line_MHz": 0.5}, "Ti": {"Vzz_1e21_V_per_m2": 0.57, "asymmetry": 0.0, "Vzz_axis": "along c", "isotope": "49Ti", "quadrupole_coupling_size_MHz": 3.38, "highest_NQR_line_MHz": 0.724}, "Pd1": {"Vzz_1e21_V_per_m2": 1.32, "asymmetry": 0.0, "isotope": "105Pd", "quadrupole_coupling_size_MHz": 21.1, "highest_NQR_line_MHz": 6.32}, "Pd2": {"Vzz_1e21_V_per_m2": -2.34, "asymmetry": 0.0, "isotope": "105Pd", "quadrupole_coupling_size_MHz": 37.4, "highest_NQR_line_MHz": 11.2}}}, "ground_state": {"method": "r²SCAN", "program": "our DFT code", "energy_above_hull_meV_per_atom": 7, "magnetic_order": "none"}, "notes_on_the_results": {"notes": ["The gradient at Pd1 and Pd2 is what is left of large parts that cancel. In our repeats of gradients over 0.3 × 10²¹ V/m² that passed our other checks, our DFT code's and VASP's sizes differed by over a quarter at 3 of 36 sites of Pd and 12 of 55 of Pt.", "At Mg1, Mg2, Pd1 and Pd2, a coarser mesh of k-points may change the gradient by up to a quarter, or by 0.04 × 10²¹ V/m² where it is small."]}, "run_times": {"this_property": ["Our DFT code, r²SCAN single point with electric field gradients (8 atoms, 3,136 k-points): 19 s on 16 vCPUs (AMD EPYC).", "Our DFT code, r²SCAN single point with electric field gradients (8 atoms, 1,452 k-points): 29 s on 4 vCPUs (AMD EPYC).", "Together these used 7.0 vCPU-minutes."]}}